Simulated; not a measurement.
{"fragment": "Ti(N(CH3)2)2(C2H4)Cl", "formula": "TiC6H16N2Cl", "face": "γ-TiAl(110)", "about": "Part of a network of reactions for the thermal atomic layer deposition of TiAl on itself. The slab was cut from the crystal at rev-vdW-DF2's lattice (a = 2.808, c = 4.064 Å), and is 8.4 Å thick, with its lowest 57% of atoms held and Al outermost. Its indices are those of the usual four-atom cell, whose a is √2 times that one. In rev-vdW-DF2 it had the lowest surface energy, by only 1 to 3%, of 8 endings of 5 low-index faces that aren't polar, each in its smallest cell, at chemical potentials midway between those of the film's equilibria with its two neighbouring solids. In rev-vdW-DF2's tests of this slab with Cl, CO and an adatom, a finer k-mesh than the energies' moved an energy of adsorption by up to 0.02 eV (1.3%), a wider cell (where the site was the same) by 0.02 eV (1.4%), and more held layers by 0.09 eV (6.0%), where the percentages are of those energies' mean size. The film is taken to be this form of the crystal, though it may grow in another, or be amorphous. The clean slab has no moment in rev-vdW-DF2, but r²SCAN+rVV10 has a magnetic state that is 5 meV an atom lower, which isn't used.", "method": "Plane-wave PAW DFT. rev-vdW-DF2 made the structures and vibrations, from starts that learned potentials proposed, and r²SCAN+rVV10, optB88-vdW and RPBE are single points on those structures. optB88-vdW is close kin to rev-vdW-DF2, so their agreement shows little, and RPBE has no dispersion, so it binds large fragments too weakly. A star marks what is adsorbed. Each fragment is alone in its cell on a clean face, where a film that grows is crowded and rough. Energies are electronic, with no zero-point energy unless they say so. The slab is Al64Ti48, with its lowest 64 atoms held, in a cell of 1.83 nm² by 25 Å, with a dipole correction. Its k-mesh is 2×2 shifted for structures and 2×2 shifted for energies, which are extrapolated from a Gaussian smearing of 0.2 eV. Each energy had a search for lower electronic states. rev-vdW-DF2's also tested for a magnet, and the other methods have spin only where it found one. Free molecules and solids were relaxed in rev-vdW-DF2 too, in cells and meshes of their own, and each method has one cutoff for them and the slab. Atoms count as bonded within 1.22 times the sum of their covalent radii plus 0.1 Å, and hollows of different stacking aren't told apart. Wavenumbers are with the slab held still, so by the reduced mass the stretch of a bond to one of its atoms is too low, by up to about half where that atom is much the lighter.", "search": "The learned potential PET-MAD relaxed 112 starts, which were made by docking it at random sites. It then tried 96 changes to the lowest. Another learned potential relaxed 144 more starts. DFT relaxed 4 of the proposed structures.", "known_errors": ["Against 9 binding energies of H, O and small molecules on Ru, Rh and Ir, derived from measurements, the mean absolute error was 0.33 eV (29% of the mean size) in rev-vdW-DF2, 0.49 (43%) in r²SCAN+rVV10, 0.33 (29%) in optB88-vdW and 0.29 (25%) in RPBE. In rev-vdW-DF2, all of them were too strong. RPBE's error is mostly that of NH₃ and two alkanes, which it binds too weakly or not at all. In rev-vdW-DF2, 7 differences between them of over 0.2 eV (0.61 on average) were 25% off, and 100% had the right sign. So rev-vdW-DF2 missed our pass mark (0.2 eV and 25%, with differences under 50% off and 85% right in sign). Trends between faces are barely tested. No measured case had a halogen, a precursor or a large ligand, or was on Mo or a compound.", "In all 26 whole reactions that were checked against tabulated enthalpies (of metal halides, carbonyls and RuO₄), all four methods put the way from the gaseous precursor to the film too far uphill, by a mean 1.6 to 1.9 eV a molecule (47% to 57% of the mean size). Their spread doesn't show this error, and how it's shared among the steps is unknown.", "A random 75 early fragments were searched again, about three times as hard and from another seed. In rev-vdW-DF2 that found a state over 0.1 eV lower (3% of a mean formation energy) in 6 of them, by at most 0.8 eV. The larger ones among them had had about 50 to 65 starts on PET-MAD, where later ones have 112."], "first_starts_that_became_something_else_on_PET-MAD": {"Ti(N(CH3)2)2(C2H4)* + Cl*": 15, "Ti(N(CH3)2)2Cl* + C2H4*": 10, "Ti(N(CH3)2)2(CH2CH)Cl* + H*": 2, "Ti(N(CH3)2)(C2H4)Cl* + N(CH3)2*": 1}, "formation_energy_eV": {"reaction": "Ti(solid) + 6 CH4(g) + 2 NH3(g) + HCl(g) → Ti(N(CH3)2)2(C2H4)Cl* + 7.5 H2(g)", "rev-vdW-DF2": 1.32, "r²SCAN+rVV10": 1.61, "optB88-vdW": 0.96, "RPBE": 4.53, "range": "3.57 eV, 170% of their mean size (0.65 eV without RPBE)", "signs": "agree"}, "in_rev-vdW-DF2": {"bonded": "Ti to 4 Al and 1 Ti; C to 1 Al; N to 1 Al (×2); Cl to 1 Al", "bonds_to_the_slab_Å": {"Ti1–Al(s)": [2.72, 2.91, 2.96, 3.11], "Ti1–Ti(s)": [3.0], "C5–Al(s)": [2.31], "N12–Al(s)": [1.96], "N21–Al(s)": [1.93], "Cl26–Al(s)": [2.4]}, "own_bonds_Å": {"Ti1–C2": 2.11, "Ti1–C5": 2.33, "C2–C5": 1.47, "Ti1–N12": 2.29, "C8–N12": 1.48, "N12–C13": 1.47, "Ti1–N21": 2.35, "C17–N21": 1.47, "N21–C22": 1.48, "Ti1–Cl26": 2.47}, "bader_charge_e": -1.7, "bader_charges_e": {"Ti1": 1.48, "C2": -0.28, "C5": -0.58, "C8": 0.3, "N12": -1.35, "C13": 0.29, "C17": 0.3, "N21": -1.35, "C22": 0.3, "Cl26": -0.77}, "work_function_eV": {"clean": 4.27, "with_it": 4.12}, "d_band_centre_of_the_bonded_atoms_when_clean_eV": 1.13, "largest_move_of_a_slab_atom_Å": 0.29, "poses_and_their_eV_above_it_on_the_structures_mesh": [["Ti to 4 Al and 1 Ti; C to 1 Al; N to 1 Al (×2); Cl to 1 Al", 0.0], ["Ti to 4 Al and 1 Ti; C to 1 Al (×2); N to 1 Al (×2); Cl to 1 Al", 0.06]], "structure_Å": "Ti1 0.00 0.00 1.77; C2 -1.09 -0.17 3.57; H3 -0.80 -1.03 4.17; H4 -1.12 0.75 4.15; C5 -2.16 -0.37 2.56; H6 -2.70 -1.32 2.63; H7 -2.88 0.46 2.51; C8 0.86 2.94 2.97; H9 1.88 2.83 2.57; H10 0.63 4.02 3.02; H11 0.85 2.54 4.00; N12 -0.13 2.26 2.12; C13 -1.45 2.74 2.56; H14 -1.63 2.52 3.62; H15 -1.51 3.85 2.46; H16 -2.26 2.30 1.96; C17 1.49 -2.71 2.80; H18 2.37 -2.28 2.31; H19 1.48 -2.37 3.85; H20 1.59 -3.81 2.80; N21 0.25 -2.31 2.10; C22 -0.83 -3.14 2.68; H23 -1.76 -3.03 2.12; H24 -1.01 -2.90 3.74; H25 -0.55 -4.21 2.62; Cl26 2.35 0.29 2.49; Ti(s) 0.17 0.03 -1.23; Al(s) -2.15 -0.70 0.27; Al(s) 0.21 2.51 0.20; Al(s) 0.21 -2.43 0.17; Al(s) 2.53 0.81 0.15"}, "run_times": ["a search for a fragment's poses with the learned potential PET-MAD (138 atoms): 1,643 s on 16 vCPUs (Intel Xeon).", "relaxations with a learned potential, and not DFT (138 atoms): 42 s on one shared H100.", "rev-vdW-DF2 relaxation of a slab, 5 runs (112 to 138 atoms): 58 to 796 s each on 16 vCPUs (AMD EPYC, Intel Xeon).", "rev-vdW-DF2 single point on a slab, with a search for lower electronic states, 4 runs (112 to 138 atoms): 33 to 2,414 s each on 16 vCPUs (AMD EPYC, Intel Xeon).", "r²SCAN+rVV10 single point on a slab, with a search for lower electronic states, 2 runs (112 to 138 atoms): 116 to 321 s each on 16 vCPUs (AMD EPYC, Intel Xeon).", "optB88-vdW single point on a slab, with a search for lower electronic states, 2 runs (112 to 138 atoms): 74 to 92 s each on 16 vCPUs (Intel Xeon).", "RPBE single point on a slab, with a search for lower electronic states, 2 runs (112 to 138 atoms): 26 to 108 s each on 16 vCPUs (AMD EPYC, Intel Xeon).", "rev-vdW-DF2 force constants of an adsorbate by finite differences in the DFT code, 5 runs (138 atoms): 748 to 2,383 s each on 16 vCPUs (AMD EPYC, Intel Xeon)."]}